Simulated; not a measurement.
{"step": "Ni(CH2CHCH2)(Cp)* → Ni(CH2CHCH2)* + (Cp)*", "covered_by": "CH2CHCH2*, 2 in the cell, or 2.1 a nm²", "abbreviations": {"Cp": "cyclopentadienyl, C5H5"}, "face": "NiAl(110)", "about": "Part of a network of reactions for the thermal atomic layer deposition of NiAl on itself. The slab was cut from the crystal at rev-vdW-DF2's lattice (a = 2.881 Å), and is 6.2 Å thick, with its lowest 50% of atoms held and Al and Ni outermost. In rev-vdW-DF2 it had the lowest surface energy of 8 endings of 5 low-index faces that aren't polar, each in its smallest cell, at chemical potentials midway between those of the film's equilibria with its two neighbouring solids. In rev-vdW-DF2's tests of this slab with Cl, CO and an adatom, a finer k-mesh than the energies' moved an energy of adsorption by up to 0.02 eV (1.2%), a wider cell (where the site was the same) by 0.01 eV (1.1%), and more held layers by 0.04 eV (2.9%), where the percentages are of those energies' mean size.", "method": "Plane-wave PAW DFT in our DFT code. rev-vdW-DF2 made the structures and vibrations, from starts that learned potentials proposed, and r²SCAN+rVV10, optB88-vdW and RPBE are single points on those structures. optB88-vdW is close kin to rev-vdW-DF2, so their agreement shows little. RPBE has no dispersion, so it binds large fragments too weakly, to the slab and to each other. A star marks what is adsorbed. Energies are electronic, with no zero-point energy unless they say so. PET-MAD ran with D3 dispersion. The slab is Al32Ni32, with its lowest 32 atoms held, in a cell of 0.94 nm² by 25 Å, with a dipole correction. Its k-mesh is 2×2 shifted for structures and 3×3 for energies, which are extrapolated from a Gaussian smearing of 0.2 eV. Each energy had a search for lower electronic states. rev-vdW-DF2's also tested for a magnet, and the other methods have spin only where it found one. In a bond or a structure the slab's atoms are marked (s) and the layer's (l), and z is from the slab's highest atom under the layer alone. Atoms count as bonded within 1.22 times the sum of their covalent radii plus 0.1 Å, and hollows of different stacking aren't told apart. Wavenumbers are with the slab held still, so by the reduced mass the stretch of a bond to one of its atoms is too low, by up to about half where that atom is much the lighter. The layer is held still too, so the stretch of a heavy atom's bond to one of its light atoms can be several times too low. The layer's copies are spectators, and whatever the equation names is added to them. Every structure has that same count, which stay whole on the slab but are arranged anew, and its energy is taken against the layer alone, as its own search arranged it, which needn't be the lowest way. What is added can squeeze the spectators into the rest of a small cell, which can cost more than on a wide face at this coverage. Only a metal atom that is added, bare or in a complex, may bond to spectators, and not if one of its ligands is their like. Any other bond to one counts as another species, and so as another step. Whether such a layer would form, or last at a process's temperature, isn't tested here. Each reactant and product is at its lowest found, in a cell of its own with the whole layer. But Ni(CH2CHCH2)(Cp)* was sought by landing the free molecule, so a lower form may lie behind a barrier. A path may pass through such a form, and the values still count from the given one.", "the_layer_alone_in_rev-vdW-DF2": {"copies_by_their_bonds": {"C to 1 Ni (×3)": 1, "C to 1 Al; C to 1 Ni (×2)": 1}}, "search": "The learned potential PET-MAD began 32 scans, tried tops in 80 further arrangements of the spectators, and refined the lowest. DFT tried 2 of its lowest paths, and a lower one may exist. Moves between sites, of the spectators too, are taken to be faster than the step.", "known_errors": ["Against 15 barriers of small molecules on Ru, Rh, Ir and NiAl, derived from measurements (three are those of functionals that match molecular beams, one of them RPBE), the mean absolute error was 0.41 eV (46% of the mean size) in rev-vdW-DF2, 0.50 (55%) in r²SCAN+rVV10, 0.35 (39%) in optB88-vdW and 0.16 (18%) in RPBE. On average rev-vdW-DF2 put the 7 from the gas 0.56 eV (77%) too low, the 5 splittings on the surface 0.29 eV (31%) too low and the 3 recombinations 0.28 eV (22%) too high. In rev-vdW-DF2, 29 differences between them of over 0.2 eV (0.87 on average) were 58% off, and 86% had the right sign. So rev-vdW-DF2 missed our pass mark (0.2 eV and 25%, with differences under 50% off and 85% right in sign). RPBE met it. Trends between faces are barely tested. No measured case had a halogen, a precursor or a large ligand, or was on Mo or a silicide.", "In all 26 whole reactions that were checked against tabulated enthalpies (of metal halides, carbonyls and RuO₄), all four methods put the way from the gaseous precursor to the film too far uphill, by a mean 1.6 to 1.9 eV a molecule (47% to 57% of the mean size). Their spread doesn't show this error, and how it's shared among the steps is unknown.", "That check is of clean faces. Among spectators only two values were checked, water's binding among O on Ru and CO's barrier to burning among O on Rh (with 0.44 of a layer, against the measured 0.5), and the mean absolute error was 0.18 eV (20% of the mean size) in rev-vdW-DF2, 0.33 (37%) in r²SCAN+rVV10, 0.18 (21%) in optB88-vdW and 0.27 (30%) in RPBE. These are too few for a pass.", "A lower arrangement may exist. A fragment that is no step's reactant has seldom had such a start.", "Of 161 random states and tops on covered faces, a search twice as long from another seed found one lower by over 0.1 eV for 29 (18%), by 1.12 eV at most, and only a higher one for 25. It found one for 1 of the 2 that had none.", "In 14 random cases with no spin in the narrower cells, VASP's r²SCAN+rVV10 gave the saddles' heights over their two ends within 0.008 eV of this program's on average (1.0% of their mean size), and 0.04 eV at worst."], "outcome": "The top is a saddle that was converged on DFT's forces, with a negative curvature along its mode. DFT relaxations from its two sides gave the structures before and after it. Those could stop at 0.05 eV/Å, so either may be a shelf and no true minimum. It's the highest point of a path of several stages, not all of which DFT followed.", "top_above_the_reactants_eV": {"covered": {"rev-vdW-DF2": 1.11, "r²SCAN+rVV10": 1.29, "optB88-vdW": 1.08, "RPBE": 1.49, "range": "0.41 eV, 33% of their mean size (0.21 eV without RPBE)"}, "clean": {"rev-vdW-DF2": 1.27, "r²SCAN+rVV10": 1.32, "optB88-vdW": 1.29, "RPBE": 1.77}}, "top_above_the_free_molecule_eV": {"covered": {"rev-vdW-DF2": 0.4, "r²SCAN+rVV10": 0.51, "optB88-vdW": 0.19, "RPBE": 1.88, "range": "1.69 eV, 227% of their mean size (0.32 eV without RPBE)", "signs": "agree"}, "clean": {"rev-vdW-DF2": 0.66, "r²SCAN+rVV10": 0.66, "optB88-vdW": 0.6, "RPBE": 1.95}}, "rates": {"about": "By transition-state theory, at kT/h over the highest in free energy of the top and the two sides, with no tunnelling, diffusion or count of equivalent paths. Where two fragments meet, a constant is per site, and is to be multiplied by both coverages. The adsorbate's atoms vibrate harmonically on a rigid slab, with imaginary modes and those under 50 cm⁻¹ raised to that, which understates the entropy of what is loosely bound. They leave out the layer's own vibrations and the entropy of its arrangements. The products apart have no energy here, so no rise to them is counted.", "°C": [200, 300, 400], "forward": {"rev-vdW-DF2_zero_point_change_to_the_top_eV": -0.11, "rev-vdW-DF2_prefactor_over_the_top_at_300_°C_per_s": "1.8e+13", "log10_rate_constant_per_s": {"rev-vdW-DF2": [2.4, 4.4, 5.8], "r²SCAN+rVV10": [0.6, 2.9, 4.5], "optB88-vdW": [2.7, 4.7, 6.0], "RPBE": [-1.6, 1.1, 3.0], "range": [4.3, 3.6, 3.0], "range_without_RPBE": [2.1, 1.8, 1.5]}}, "from_the_gas": {"about": "Of an ideal gas that is trapped at every collision, and then either leaves or takes this step, on 15 sites a nm². It assumes a free way to where the path begins, which may be a ready hole in the layer, so the real chance may be orders of magnitude lower.", "collisions_per_site_and_s_at_10_Pa": [6300.0, 5700.0, 5300.0], "log10_chance_per_collision_if_the_way_in_is_free": {"rev-vdW-DF2": [-7.9, -7.1, -6.5], "r²SCAN+rVV10": [-9.1, -8.0, -7.3], "optB88-vdW": [-5.7, -5.2, -4.9], "RPBE": [-23.7, -20.2, -17.6], "range": [18.0, 15.0, 12.7], "range_without_RPBE": [3.4, 2.8, 2.4]}}}, "in_rev-vdW-DF2": {"apart": {"Ni(CH2CHCH2)(Cp)*": "it lies clear of the slab"}, "along_the_path": {"before": {"eV_against_the_top_on_the_structures_mesh": -0.46, "parting_Ni1–C10_Å": 2.05, "bonded": "Ni to 2 Al"}, "top": {"eV_against_the_top_on_the_structures_mesh": 0.0, "parting_Ni1–C10_Å": 3.39, "bonded": "Ni to 2 Al and 1 Ni"}, "after": {"eV_against_the_top_on_the_structures_mesh": -0.63, "parting_Ni1–C10_Å": 4.42, "bonded": "Ni to 2 Al and 2 Ni; C to 1 Al"}}, "at_the_top": {"bonds_to_the_slab_Å": {"Ni1–Ni(s)": [2.32], "Ni1–Al(s)": [2.38, 2.53]}, "own_bonds_Å": {"Ni1–C2": 2.06, "Ni1–C5": 2.03, "C2–C5": 1.42, "Ni1–C7": 2.09, "C5–C7": 1.4, "C10–C12": 1.44, "C12–C14": 1.4, "C14–C16": 1.42, "C10–C18": 1.42, "C16–C18": 1.41}, "bader_charge_e": -1.01, "bader_charges_e": {"Ni1": -0.34, "C2": -0.16, "C5": -0.07, "C7": -0.16, "C10": -0.17, "C12": -0.1, "C14": -0.07, "C16": -0.07, "C18": -0.08}, "work_function_eV": {"the_layer_alone": 4.02, "with_it": 4.61}, "wavenumbers_cm-1": "25i 41 51 67 72 83 95 115 120 156 168 176 287 354 383 456 573 577 627 649 676 688 703 788 798 801 828 846 863 904 950 971 1003 1005 1018 1033 1120 1199 1220 1233 1274 1303 1367 1402 1431 1441 1482 2966 2980 3028 3028 3063 3091 3100 3109 3124 3127", "to_the_nearest_spectators_Å": ["H4–H(l) 2.02", "H11–H(l) 2.21"], "structure_Å": "Ni1 0.00 0.00 1.72; C2 -0.95 -1.03 3.22; H3 -1.43 -0.19 3.73; H4 -1.57 -1.91 3.04; C5 0.46 -1.18 3.30; H6 0.91 -2.15 3.08; C7 1.26 -0.03 3.38; H8 2.35 -0.13 3.31; H9 0.89 0.89 3.83; C10 -0.36 3.20 2.78; H11 -0.27 3.86 1.91; C12 -1.55 2.47 3.12; H13 -2.39 2.30 2.44; C14 -1.46 2.11 4.46; H15 -2.21 1.57 5.04; C16 -0.23 2.60 4.97; H17 0.12 2.49 6.00; C18 0.45 3.27 3.94; H19 1.41 3.79 4.04; Al(s) 0.15 1.99 0.17; Al(s) -1.56 -0.22 -0.06; Ni(s) 1.08 -0.35 -0.30; H(l) -1.78 -3.81 2.37; H(l) 0.72 5.76 2.46"}}, "notes": ["On the clean face, the saddle's mode hardly changes the reacting Ni–C distance, so it's mainly another motion, such as a turn, a slide or an approach to the slab.", "In RPBE the reactant lies above the free molecule at this structure, so barriers and rates from that state mean little there."], "run_times": ["a search for a fragment's layers with the learned potential PET-MAD (144 atoms): 3,710 s on 16 vCPUs (Intel Xeon).", "anneals by molecular dynamics, and relaxations with a learned potential, and not DFT (80 atoms): 106 s on one shared H100.", "relaxations with a learned potential, and not DFT (80 atoms): 2 s on one shared H100.", "rev-vdW-DF2 relaxation of a slab in our DFT code, 5 runs (80 atoms): 55 to 225 s each on 16 vCPUs (AMD EPYC, Intel Xeon).", "rev-vdW-DF2 single point on a slab in our DFT code, with a search for lower electronic states, 3 runs (80 to 99 atoms): 25 to 417 s each on 16 vCPUs (AMD EPYC, Intel Xeon).", "a search for a fragment's poses with the learned potential PET-MAD (83 atoms): 592 s on 16 vCPUs (AMD EPYC).", "a search for a step's saddles with the learned potential PET-MAD, 2 runs (83 to 99 atoms): 1,768 to 3,402 s each on 16 vCPUs (AMD EPYC, Intel Xeon).", "a search for a fragment's poses among spectators with the learned potential PET-MAD (99 atoms): 392 s on 16 vCPUs (AMD EPYC).", "rev-vdW-DF2 search for a saddle and its ends in our DFT code, with the learned potential PET-MAD choosing the steps (99 atoms): 2,583 s on 16 vCPUs (Intel Xeon).", "r²SCAN+rVV10 single point on a slab in our DFT code, with a search for lower electronic states, 2 runs (80 to 99 atoms): 130 to 158 s each on 16 vCPUs (AMD EPYC).", "optB88-vdW single point on a slab in our DFT code, with a search for lower electronic states, 2 runs (80 to 99 atoms): 47 to 62 s each on 16 vCPUs (AMD EPYC).", "RPBE single point on a slab in our DFT code, with a search for lower electronic states, 2 runs (80 to 99 atoms): 35 to 44 s each on 16 vCPUs (AMD EPYC).", "rev-vdW-DF2 force constants of an adsorbate by finite differences in our DFT code, 4 runs (99 atoms): 219 to 831 s each on 16 vCPUs (AMD EPYC, Intel Xeon)."]}